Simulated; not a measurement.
{"formula": "NaLaMgWO6", "space_group": "C2/m", "property": "effective masses", "method": {"name": "r²SCAN without spin–orbit coupling or phonons, as the bare bands' conductivity masses, averaged over each edge's carriers at 300 K", "program": "The DFT code and BoltzTraP2 26.3.1", "known_error": "We have no test on bands as narrow as its holes', whose masses depend strongly on the functional, and whose real carriers often hop as small polarons, while in our tests the electrons' masses of 12 semiconductors were 8% off HSE06's."}, "notes": ["A carrier's mass is the harmonic mean over directions.", "The distance to the next band is the least at one k-point, among the states within 0.1 eV of the edge.", "Spin–orbit coupling on its heavy atoms can change the masses markedly.", "Values are capped at 50 mₑ. A heavier mass is only rough, and the interpolation's noise can make it far too light.", "Coordinates of k are in the reciprocal axes of the conventional cell.", "The remaining notes are on the crystal's structure and ground state.", "In a wide-gap oxide of Ti, V, Nb, Ta, Mo or W, the gap in r²SCAN is typically 0 to 15% below the measured edge of absorption, by our tests."], "values": {"electron_mass_mₑ": 1.7, "electron_masses_by_direction_mₑ": {"along b": 1.1, "along a": 1.2, "along c": "over 50"}, "electron_density_of_states_mass_mₑ": 3.0, "effective_density_of_conduction_states_at_300_K_per_cm3": 1.3e+20, "conduction_bottom_at": "zone-boundary point k = (0, 0, 0.5)", "distance_to_the_next_conduction_band_eV": 0.18, "hole_mass_mₑ": 4.0, "hole_masses_by_direction_mₑ": {"along b": 3.0, "at 11° from c": 3.6, "at 11° from the normal to the bc plane": 7.2}, "hole_density_of_states_mass_mₑ": 6.7, "effective_density_of_valence_states_at_300_K_per_cm3": 4.3e+20, "valence_top_at": "near k = (0, 0.8, 0)", "distance_to_the_next_valence_band_eV": 0.06}, "structure": {"cell": {"a": 7.768, "b": 7.857, "c": 7.874, "beta": 90.13}, "sites": [["Na", "4g", 0, 0.248, 0], ["La", "4h", 0, 0.2469, 0.5], ["Mg", "4i", 0.252, 0, 0.7547], ["W", "4i", 0.2486, 0, 0.2331], ["O", "4i", 0.0101, 0, 0.2062], ["O", "4i", 0.1969, 0, 0.4941], ["O", "4i", 0.3027, 0, 0.009], ["O", "4i", 0.4902, 0, 0.3083], ["O", "8j", 0.2517, 0.2406, 0.2671]], "relaxed_in": "r²SCAN", "starting_structure": "a measured one from the Crystallography Open Database"}, "ground_state": {"method": "r²SCAN", "program": "dft", "energy_above_hull_meV_per_atom": 0, "magnetic_order": "none"}, "notes_on_the_results": {"notes": ["Electrons, whose edge lies at the zone-boundary point k = (0, 0, 0.5): 1.08 mₑ along b, 1.23 along a and 380 along c, with a harmonic mean of 1.72. Their density-of-states mass, with all bands and valleys, is 3.02 mₑ. At the edge's own wavevector, the next band lies 0.23 eV higher. Among the states within 0.1 eV of the edge, that vertical distance falls to about 0.18 eV."]}, "run_times": {"this_property": ["r²SCAN single point with band energies, 5 runs (20 atoms, 32 k-points): from 10 s (bands at 67 k-points) to 22 s (bands at 320 k-points) on 16 vCPUs (AMD EPYC), summing to 86 s.", "r²SCAN single point with band energies (20 atoms, 32 k-points, bands at 1 k-point): 11 s on 4 vCPUs (AMD EPYC).", "BoltzTraP2, band interpolation and Boltzmann transport (20 atoms, 11 bands, 590 irreducible k-points): 11 s on 4 vCPUs (AMD EPYC).", "Together these used 24 vCPU-minutes."]}}